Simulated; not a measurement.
{"step": "Ge–Ge + H₂ → Ge–H + H–Ge", "site": "a vacancy of O", "place": "1.9 Å into the amorphous GeO₂ from interface 1, Ge(001) under GeO₂", "stack": "GeO₂ on Ge(001)", "series": ["the reactions of one O vacancy (at O134, a vacancy of O) in a stack of GeO₂ on Ge(001), by the reagent", "the step Ge–Ge + H₂ → Ge–H + H–Ge, at the O vacancy of amorphous GeO₂ in a stack of GeO₂ on Ge(001), by its depth at interface 1, Ge(001) under GeO₂"], "model": "The clean cell has 193 atoms and is 11.4 × 11.4 Å in the plane. It repeats 18 Å of Ge and 11 Å of amorphous GeO₂, with no vacuum. In the plane the Ge has r²SCAN's lattice constant (a = 5.677 Å). The film is one small, fully bonded network of about 3.6 g/cm³, which stands in for the glass. The channel's atoms with one, two and three bonds to O number 4, 4 and 0 at interface 1, and 1, 4 and 3 at interface 2. The cell is one of 48 networks that were annealed by switching bonds under a model of springs, with six H atoms on chosen sorts of site. The learned potential PET-MAD relaxed the lowest, and r²SCAN chose among eight for a low energy, a clean gap, a small field in the channel and a usual density. The cell was aged until 47 anneals and pushes with PET-MAD proposed nothing that r²SCAN put 0.01 eV lower. r²SCAN then relaxed its atoms and its period. A real interface has many local structures, and this is only one.", "method": "Plane-wave PAW DFT in our DFT code, with waves that fade out about a cutoff of 510 eV and end at 561, the one k-point (¼, ¼, ¼) and 0.01 eV of Gaussian smearing. A model of springs sketched routes for this step, with its possible partners and the sides from which they meet. PET-MAD and another learned potential followed those, and proposed 2 routes. The meta-GGA r²SCAN took a single point at each one's top, and relaxed the ends of each, with all atoms free in a fixed lattice. It ran a climbing-image nudged elastic band of five inner images on 1 of them. The screened hybrid HSE06 then relaxed that route's ends and band again. The values in the double range-separated hybrid HISS are single points on HSE06's structures. The values in r²SCAN+rVV10 and the GGA RPBE are single points on r²SCAN's structures. The periodic images of each stage's fitted dipole are removed by this study's own model of layered dielectrics. Every functional's start, top and end were solved with a search for lower electronic states. This is one step at one site of one model, and another mechanism can be lower. The energies have no vibrations, tunnelling or temperature.", "known_errors": "Against 10 measured activation energies of H₂'s reaction with dangling bonds and of the H's loss, with zero-point terms, HSE06 was 0.35 eV off on average (16% of their size). That missed our marks, but beat predicting no change between like cases. The others' mean misses were: HISS 0.36 eV (17%), r²SCAN 0.39 eV (18%). At the Si and Ge of a channel, its barriers counted from H₂ in the gas were on average 0.33 eV too low (21%), and its energies to free an H atom 0.48 eV too high (18%). Some of the measured barriers count from H₂ dissolved in the oxide, which could move that first error by 0.1 eV (6%) either way. Those are all in Si, SiGe, SiC or SiO₂, and no other material's, passivant's or step's energy was checked. In 162 cases drawn at random, a wider search from another seed found a top over 0.1 eV lower in r²SCAN for 11, by up to 1.05 eV (65% of its barrier). In 124 cases, VASP's r²SCAN barrier on the same structures differed by 0.01 eV on average (0.9%). A site alone was relaxed once from the clean stack's structure, with no search for lower forms. ", "notes": ["In HSE06 an atom over 5 Å away moves by over 0.4 Å between the ends, so the energies may include a change in the stack itself."], "conventions": "The reaction energy is the end's less the start's. Each is this route's own local minimum, with the reactants or the products side by side, and their lowest form can lie well under it. Atoms keep their numbers in the clean stack, but for added ones and the site's own H, which follow those, and z runs across the layers. Each near atom is given in one periodic image, so a bond may cross the cell's edge. An IAO charge is an atom's charge in our DFT code's intrinsic atomic orbitals.", "bonds_in_HSE06": {"broken": ["Ge97–Ge118", "H194–H195"], "formed": ["Ge97–H195", "Ge118–H194"]}, "barrier_eV": {"HSE06": 2.29, "HISS": 2.55, "r²SCAN": 2.22, "r²SCAN+rVV10": 2.22, "RPBE": 1.95}, "reverse_barrier_eV": {"HSE06": 1.86, "HISS": 2.2, "r²SCAN": 1.74, "r²SCAN+rVV10": 1.71, "RPBE": 1.34}, "reaction_energy_eV": {"HSE06": 0.43, "HISS": 0.35, "r²SCAN": 0.49, "r²SCAN+rVV10": 0.51, "RPBE": 0.61}, "eV over the neutral site alone and H₂ in the gas": {"start": {"HSE06": 0.23, "HISS": 0.18, "r²SCAN": 0.16, "r²SCAN+rVV10": 0.06, "RPBE": 0.51}, "top": {"HSE06": 2.52, "HISS": 2.74, "r²SCAN": 2.39, "r²SCAN+rVV10": 2.28, "RPBE": 2.46}, "end": {"HSE06": 0.66, "HISS": 0.54, "r²SCAN": 0.65, "r²SCAN+rVV10": 0.57, "RPBE": 1.12}}, "agreement_of_the_functionals": {"spread_of_the_barrier": "0.60 eV, or 26% of HSE06's barrier", "all_give_the_reaction_energy_one_sign": true}, "paths": {"HSE06": {"distance_along_it_angstrom": [0.0, 0.47, 2.85, 4.43, 5.5, 6.82, 8.53], "uncorrected_energy_eV": [0.0, 0.02, 2.31, 0.64, 0.48, 0.45, 0.43], "lengths_angstrom": {"Ge97–Ge118": [2.5, 2.51, 3.27, 3.73, 3.62, 3.52, 3.43], "Ge97–H195": [2.72, 2.65, 1.88, 1.52, 1.52, 1.52, 1.53], "Ge118–H194": [3.21, 3.16, 1.96, 1.5, 1.51, 1.51, 1.52], "H194–H195": [0.75, 0.75, 0.92, 1.7, 2.07, 2.22, 2.39]}}, "r²SCAN": {"distance_along_it_angstrom": [0.0, 1.01, 2.52, 4.48, 6.03, 7.45, 8.94], "uncorrected_energy_eV": [0.0, 0.01, 0.14, 2.25, 0.69, 0.51, 0.49], "lengths_angstrom": {"Ge97–Ge118": [2.5, 2.5, 2.54, 3.32, 3.74, 3.57, 3.5], "Ge97–H195": [2.76, 3.1, 2.59, 1.91, 1.52, 1.52, 1.53], "Ge118–H194": [3.2, 3.09, 2.96, 1.99, 1.49, 1.51, 1.51], "H194–H195": [0.75, 0.74, 0.75, 0.9, 1.67, 2.16, 2.3]}}}, "hydrogen's_vibrations_in_r²SCAN": {"moving_atoms_with_all_others_held": ["H194", "H195"], "harmonic_modes_per_cm": {"start": [218, 335, 401, 425, 512, 4305], "top": ["999i", 458, 891, 956, 1155, 2137], "end": [616, 655, 722, 893, 2109, 2167], "H₂ in the gas": [4437]}, "zero_point_energy_to_add_eV": {"barrier": {"H": -0.037, "D": -0.026}, "top_over_H₂_in_the_gas": {"H": 0.07, "D": 0.05}, "reverse_barrier": {"H": -0.097, "D": -0.069}, "reaction_energy": {"H": 0.06, "D": 0.042}}}, "rates": {"about": "Estimates as (kT/h) exp(−barrier/kT), with any zero-point term above, and with no entropy or tunnelling. They are for atoms that already lie as at that end, so the supply of a reactant isn't in them. A barrier under 0.15 eV has none, nor has a path with no top between its ends, or an end that is held or that lies over a dip. The isotope ratio is from the harmonic partition functions of the modes above. An error of 0.1 eV is a factor of 18 at 125 °C, and of 6 at 400 °C.", "forward at 125 °C": {"log10_per_second": {"HSE06": -15.6, "HISS": -18.9, "r²SCAN": -14.7, "r²SCAN+rVV10": -14.7, "RPBE": -11.3}, "spread_in_decades": 7.6, "rate_over_that_with_D_for_every_moving_H": 2.5}, "forward at 400 °C": {"log10_per_second": {"HSE06": -3.7, "HISS": -5.7, "r²SCAN": -3.2, "r²SCAN+rVV10": -3.2, "RPBE": -1.2}, "spread_in_decades": 4.5, "rate_over_that_with_D_for_every_moving_H": 2.2}, "reverse at 125 °C": {"log10_per_second": {"HSE06": -9.4, "HISS": -13.7, "r²SCAN": -7.9, "r²SCAN+rVV10": -7.5, "RPBE": -2.8}, "spread_in_decades": 10.9, "rate_over_that_with_D_for_every_moving_H": 2.5}, "reverse at 400 °C": {"log10_per_second": {"HSE06": -0.1, "HISS": -2.6, "r²SCAN": 0.8, "r²SCAN+rVV10": 1.1, "RPBE": 3.8}, "spread_in_decades": 6.4, "rate_over_that_with_D_for_every_moving_H": 1.8}}, "electrons_in_HSE06": {"gap of Ge, eV": 0.67, "start": {"iao_charges": {"H194": 0.05, "H195": -0.05, "Ge118": 1.3, "Ge97": 0.46}}, "top": {"iao_charges": {"H194": 0.05, "H195": -0.07, "Ge118": 1.0, "Ge97": 0.71}, "localised orbitals over the valence edge of Ge": [{"eV": -0.74, "spin": "both", "filling": 1.0, "largest_shares": {"Ge118": 0.12, "H195": 0.07, "H194": 0.06, "O135": 0.05}}]}, "end": {"iao_charges": {"H194": -0.12, "H195": -0.06, "Ge118": 1.39, "Ge97": 0.56}}}, "ends_in_HSE06": {"start": [{"atom": "H194", "bonds_angstrom": {"H195": 0.749}}, {"atom": "H195", "bonds_angstrom": {"H194": 0.749}}, {"atom": "Ge118", "bonds_angstrom": {"O135": 1.753, "O172": 1.755, "O139": 1.765, "Ge97": 2.501}, "bond_angles_degrees": [102.7, 106.0, 106.8, 106.9, 107.8, 125.6]}, {"atom": "Ge97", "bonds_angstrom": {"O183": 1.784, "Ge93": 2.472, "Ge92": 2.499, "Ge118": 2.501}, "bond_angles_degrees": [93.3, 105.5, 108.0, 108.1, 116.9, 125.1]}], "end": [{"atom": "H194", "bonds_angstrom": {"Ge118": 1.518}}, {"atom": "H195", "bonds_angstrom": {"Ge97": 1.528}}, {"atom": "Ge118", "bonds_angstrom": {"H194": 1.518, "O139": 1.732, "O135": 1.746, "O172": 1.748}, "bond_angles_degrees": [105.1, 106.7, 107.5, 107.8, 114.6, 114.8]}, {"atom": "Ge97", "bonds_angstrom": {"H195": 1.528, "O183": 1.778, "Ge92": 2.415, "Ge93": 2.438}, "bond_angles_degrees": [100.2, 105.5, 109.2, 109.9, 114.9, 116.1]}]}, "near_atoms_in_HSE06_angstrom": {"start": {"H195": [-0.84, 0.36, -0.21], "H194": [-0.9, 1.09, -0.07], "Ge97": [1.39, -1.0, 0.55], "Ge92": [-0.29, -2.35, -0.72], "O141": [-2.13, -1.11, 1.67], "Ge118": [0.88, 0.43, 2.53], "O158": [-0.87, 3.17, 0.23], "Ge93": [2.67, 0.35, -1.08], "Ge83": [-1.73, -1.06, -2.34], "Ge82": [1.21, 1.82, -2.41], "O183": [2.31, -2.19, 1.52], "Ge90": [0.03, 3.65, -1.21], "O135": [-0.28, 1.75, 2.56], "O145": [-1.14, -3.38, 0.52], "H98": [3.6, 1.25, -0.26], "Ge74": [-0.3, 0.42, -3.79], "O192": [-3.79, 0.63, 0.3], "O172": [0.33, -0.73, 3.72], "Ge131": [-3.53, -0.07, 1.86], "Ge89": [-3.75, -0.06, -1.35], "Ge115": [-0.58, 3.34, 1.95], "Ge126": [-2.28, -2.85, 1.75], "O139": [2.42, 1.1, 3.09], "Ge121": [3.15, -3.7, 1.65], "O144": [0.71, 4.47, 2.16], "O181": [3.22, -4.48, 0.09], "Ge124": [1.19, -1.43, 5.05], "Ge112": [3.36, 2.28, 3.94], "O182": [5.25, 2.64, 0.2], "O189": [-1.99, 1.44, 5.63], "O133": [4.85, 2.32, 3.02], "O151": [1.79, -0.11, 6.01]}, "top, those over 0.1 Å from the start": {"H195": [0.0, 0.0, 0.0], "H194": [0.33, 0.25, 0.83], "Ge97": [1.4, -1.25, 0.09], "Ge92": [-0.39, -2.61, -0.9], "O141": [-2.14, -1.18, 1.48], "Ge118": [0.87, 0.7, 2.66], "O158": [-0.6, 2.87, 0.36], "Ge93": [2.75, 0.35, -1.17], "O183": [2.14, -2.05, 1.49], "Ge90": [0.07, 3.53, -1.14], "O135": [-0.2, 2.12, 3.05], "O145": [-1.21, -3.5, 0.45], "H98": [3.63, 1.11, -0.19], "O172": [0.3, -0.54, 3.83], "Ge115": [-0.56, 3.45, 2.03], "Ge126": [-2.33, -2.9, 1.68], "O139": [2.43, 1.17, 3.41], "Ge121": [3.03, -3.56, 1.67], "O144": [0.63, 4.72, 2.15], "O181": [3.02, -4.32, 0.08], "Ge124": [1.19, -1.26, 5.1], "Ge112": [3.33, 2.47, 4.08], "O182": [5.15, 2.69, 0.28], "O189": [-1.86, 1.53, 5.63], "O133": [4.8, 2.52, 3.12], "O151": [1.82, -0.01, 6.15]}, "end, those over 0.1 Å from the start": {"H195": [0.28, -0.35, 1.11], "H194": [2.23, 0.84, 1.81], "Ge97": [1.22, -1.18, 0.25], "Ge92": [-0.37, -2.57, -0.92], "O141": [-2.15, -1.22, 1.59], "Ge118": [1.19, 0.97, 2.92], "O158": [-0.94, 3.25, 0.24], "Ge93": [2.58, 0.29, -1.14], "O183": [2.28, -2.04, 1.39], "O135": [-0.3, 1.72, 2.43], "O145": [-1.23, -3.5, 0.4], "H98": [3.49, 1.12, -0.23], "O172": [0.73, -0.54, 3.67], "Ge126": [-2.33, -2.95, 1.66], "O139": [1.87, 1.98, 4.15], "Ge121": [3.06, -3.58, 1.5], "O144": [0.78, 4.33, 2.33], "O181": [3.15, -4.35, -0.07], "Ge124": [1.43, -1.28, 5.06], "Ge112": [3.34, 2.86, 4.36], "O182": [5.14, 2.66, 0.32], "O189": [-1.49, 1.76, 5.28], "O133": [4.51, 2.44, 3.11], "O151": [2.05, -0.02, 6.1]}}, "run_times": ["r²SCAN relaxation in our DFT code (193 atoms): 119 s on 16 vCPUs (AMD EPYC).", "r²SCAN single point with a search for lower states in our DFT code, 5 runs (192 to 194 atoms): 159 to 817 s each on 16 vCPUs (AMD EPYC, AMD EPYC 9755, Intel Xeon).", "sketches of the reaction's routes from a model of springs: 3 s on 2 vCPUs (Intel Xeon).", "searches for saddles and their ends with a learned potential, and not DFT (194 atoms): 22 s on one shared H100.", "r²SCAN single point in our DFT code, 2 runs (194 atoms): 84 to 183 s each on 16 vCPUs (Intel Xeon, Intel Xeon 6975P-C).", "r²SCAN relaxation of a reaction's end in our DFT code, 5 runs (192 to 194 atoms): 196 to 436 s each on 16 vCPUs (AMD EPYC, AMD EPYC 9755, Intel Xeon).", "search of the reaction's routes with the learned potential PET-MAD (194 atoms): 737 s on 16 vCPUs (AMD EPYC).", "r²SCAN elastic band in our DFT code (194 atoms): 898 s on 32 vCPUs (AMD EPYC).", "HSE06 relaxation in our DFT code (193 atoms): 317 s on 32 vCPUs (AMD EPYC).", "HSE06 single point with a search for lower states in our DFT code (193 atoms): 48 s on one H200.", "HSE06 relaxation of a reaction's end in our DFT code (194 atoms): 675 s on 32 vCPUs (AMD EPYC 9755).", "HSE06 relaxation of a reaction's end in our DFT code, 2 runs (192 to 194 atoms): 17 to 28 s each on one H100.", "HSE06 elastic band in our DFT code (194 atoms): 160 s on one H100.", "HSE06 single point with a search for lower states in our DFT code, 4 runs (192 to 194 atoms): 43 to 44 s each on one H100.", "HISS single point with a search for lower states in our DFT code, 4 runs (192 to 194 atoms): 57 to 58 s each on one H100.", "HISS single point with a search for lower states in our DFT code (193 atoms): 60 s on one H200.", "RPBE single point with a search for lower states in our DFT code, 5 runs (192 to 194 atoms): 150 to 575 s each on 16 vCPUs (AMD EPYC, Intel Xeon, Intel Xeon 6975P-C).", "r²SCAN+rVV10 single point with a search for lower states in our DFT code, 5 runs (192 to 194 atoms): 158 to 341 s each on 16 vCPUs (AMD EPYC, AMD EPYC 9755, AMD EPYC 9R45, Intel Xeon).", "r²SCAN displacements of hydrogen in our DFT code, 3 runs (194 atoms): 523 to 1,018 s each on 16 vCPUs (AMD EPYC, Intel Xeon)."]}